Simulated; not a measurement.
{"formula": "AgScCl4", "space_group": "C2/m", "property": "electric field gradients and quadrupole couplings", "method": {"name": "r²SCAN+rVV10", "program": "dft", "known_error": "In our tests on 74 crystals, 83 quadrupole couplings of various elements lay typically 10% from the measured ones, and within 25% four times in five, though small ones can be far off."}, "notes": ["The gradients are for atoms at rest. Vzz is the tensor's principal value of largest size. A coupling is the size of eQVzz/h, for the isotope's tabulated quadrupole moment Q (Stone, IAEA, INDC(NDS)-0833, 2021). A site's number counts its element's sites in the structure's order.", "The remaining notes are on the crystal's structure and ground state.", "r²SCAN+rVV10 puts Cu's and Ag's filled d levels too high, so such a compound's gap is typically 1 to 2 eV too narrow, and can close."], "structure": {"cell": {"a": 13.132, "b": 3.73, "c": 6.973, "beta": 121.66}, "sites": [["Ag", "2a", 0, 0, 0], ["Sc", "2d", 0, 0.5, 0.5], ["Cl", "4i", 0.1322, 0, 0.5062], ["Cl", "4i", 0.3863, 0, 0.0873]], "relaxed_in": "r²SCAN+rVV10", "starting_structure": "a calculated one from the Alexandria database"}, "values": {"sites": {"Ag": {"Vzz_1e21_V_per_m2": 9.63, "asymmetry": 0.12}, "Sc": {"Vzz_1e21_V_per_m2": -3.03, "asymmetry": 0.43, "isotope": "45Sc", "quadrupole_coupling_size_MHz": 16.1, "highest_NQR_line_MHz": 3.39}, "Cl1": {"Vzz_1e21_V_per_m2": -5.75, "asymmetry": 0.46, "Vzz_axis": "at 87° to its shortest bond (to Sc)", "isotope": "35Cl", "quadrupole_coupling_size_MHz": 11.4, "highest_NQR_line_MHz": 5.88}, "Cl2": {"Vzz_1e21_V_per_m2": 3.19, "asymmetry": 0.48, "Vzz_axis": "along c", "isotope": "35Cl", "quadrupole_coupling_size_MHz": 6.31, "highest_NQR_line_MHz": 3.27}}}, "ground_state": {"method": "r²SCAN+rVV10", "program": "dft", "energy_above_hull_meV_per_atom": 39, "magnetic_order": "none"}, "notes_on_the_results": {"notes": ["By Löwdin's projections, Cl1's p orbital along the axis of Vzz holds 1.88 electrons, and the two across it 1.79 each on average; Cl2's p orbital along the axis of Vzz holds 1.80 electrons, and the two across it 1.85 each on average. These counts move charge from anions to cations, so they compare only between sites with like neighbours, and to about 0.03 electron. In our tests an imbalance of under 0.2 electron followed the gradient poorly."]}, "run_times": {"this_property": ["r²SCAN+rVV10 single point with electric field gradients (6 atoms, 300 k-points): 23 s on 4 vCPUs (Intel Xeon).", "r²SCAN+rVV10 single point (6 atoms, 300 k-points): 30 s on 4 vCPUs (Intel Xeon).", "Together these used 3.5 vCPU-minutes."]}}